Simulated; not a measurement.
{"formula": "RbLaSe4", "space_group": "P4/nbm", "property": "effective masses", "method": {"name": "r²SCAN+rVV10 without spin–orbit coupling or phonons, as the bare bands' conductivity masses, averaged over each edge's carriers at 300 K", "program": "The DFT code and BoltzTraP2 26.3.1", "known_error": "In our tests against HSE06 with spin–orbit coupling, r²SCAN's mean masses were 8% off for the electrons of 12 semiconductors and 13% off for the holes of nine, which were mostly too light."}, "notes": ["A carrier's mass is the harmonic mean over directions.", "The distance to the next band is the least at one k-point, among the states within 0.1 eV of the edge.", "Values are capped at 50 mₑ. A heavier mass is only rough, and the interpolation's noise can make it far too light.", "Coordinates of k are in the reciprocal axes of the conventional cell.", "The remaining notes are on the crystal's structure and ground state.", "The gap in r²SCAN+rVV10 is typically 20 to 30% too narrow, by our tests."], "values": {"electron_mass_mₑ": 0.54, "electron_masses_by_direction_mₑ": {"in the ab plane": 0.38, "along c": 3.6}, "electron_density_of_states_mass_mₑ": 2.3, "effective_density_of_conduction_states_at_300_K_per_cm3": 8.5e+19, "conduction_bottom_at": "near k = (0.27, 0.27, 0)", "distance_to_the_next_conduction_band_eV": 0.24, "hole_mass_mₑ": 0.61, "hole_masses_by_direction_mₑ": {"in the ab plane": 0.41, "along c": "over 50"}, "hole_density_of_states_mass_mₑ": 1.3, "effective_density_of_valence_states_at_300_K_per_cm3": 3.6e+19, "valence_top_at": "Γ", "distance_to_the_next_valence_band_eV": 0.4}, "structure": {"origin_choice": 2, "cell": {"a": 6.439, "c": 8.632}, "sites": [["Rb", "2a", 0.25, 0.25, 0], ["La", "2b", 0.25, 0.25, 0.5], ["Se", "8m", 0.1185, 0.8815, 0.2887]], "relaxed_in": "r²SCAN+rVV10", "starting_structure": "a calculated one from the Open Quantum Materials Database"}, "ground_state": {"method": "r²SCAN+rVV10", "program": "dft", "energy_above_hull_meV_per_atom": 7, "magnetic_order": "none"}, "notes_on_the_results": {"notes": ["Holes, whose edge lies at Γ: 0.41 mₑ in the ab plane and 60 along c, with a harmonic mean of 0.61. Their density-of-states mass, with all bands and valleys, is 1.26 mₑ. At the edge's own wavevector, the next band lies 0.50 eV lower. Among the states within 0.1 eV of the edge, that vertical distance falls to about 0.40 eV."]}, "run_times": {"this_property": ["r²SCAN+rVV10 single point with band energies, 2 runs (12 atoms, 36 k-points): 8 s (bands at 1 k-point) and 19 s (bands at 24 k-points) on 4 vCPUs (AMD EPYC).", "r²SCAN+rVV10 single point with band energies, 5 runs (12 atoms, 36 k-points): from 16 s (bands at 254 k-points) to 26 s (bands at 320 k-points) on 16 vCPUs (AMD EPYC), summing to 1.7 min.", "BoltzTraP2, band interpolation and Boltzmann transport (12 atoms, 6 bands, 626 irreducible k-points): 8 s on 4 vCPUs (Intel Xeon).", "Together these used 30 vCPU-minutes."]}}